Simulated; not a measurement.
{"formula": "BaAg2SiSe4", "space_group": "I-42m", "property": "shifts of the vibrations at Γ with pressure", "method": {"name": "harmonic modes at Γ, from force constants by displacements in r²SCAN+rVV10, in cells with 2% less and more volume, with the shape and atoms relaxed", "program": "The DFT code, with our own scripts for the modes and their slopes", "known_error": "In our tests on 14 insulators without moments, half of 62 measured slopes, all under 10 cm⁻¹ per GPa, were met within 0.4, and nine in ten within 1.1."}, "notes": ["A Grüneisen parameter is −d ln ν/d ln V, and a slope is that times the frequency over the bulk modulus, both at zero pressure and 0 K.", "A line whose frequency is imaginary or zero is given no shift.", "Under 50 cm⁻¹ neither a Grüneisen parameter nor a slope counts as a value, since a small error in the forces can change them much.", "In our tests, two codes' Grüneisen parameters differed by up to 0.15 for lines above 170 cm⁻¹, and mostly by up to 0.4 for those from 90 to 150, and none under 90 was compared. For a line near 90 cm⁻¹ that pressure softens fast, they were −5.9 and −4.4.", "Polar modes are taken at their transverse frequencies.", "A negative frequency is an imaginary one.", "The remaining notes are on the crystal's structure and ground state.", "r²SCAN+rVV10 puts Cu's and Ag's filled d levels too high, so such a compound's gap is typically 0.6 to 1.1 eV too narrow, and can close."], "caution": "Some of these results are doubtful; see the notes after them.", "values": {"highest_mode_slope_cm-1_per_GPa": 6.2, "highest_mode_gruneisen_parameter": 0.68, "least_gruneisen_parameter_of_modes_from_50_cm-1": 0.46, "modes": [{"frequency_cm-1": -15, "symmetry": "B1", "allowed_in": "Raman", "gruneisen_parameter": null, "slope_cm-1_per_GPa": null, "kinetic_energy_and_motion": "Ag 100%"}, {"frequency_cm-1": 35, "symmetry": "E", "allowed_in": "Raman and infrared", "gruneisen_parameter": null, "slope_cm-1_per_GPa": null, "kinetic_energy_and_motion": "Se 39%, Ba 33%, Ag 27%"}, {"frequency_cm-1": 48, "symmetry": "B2", "allowed_in": "Raman and infrared", "gruneisen_parameter": null, "slope_cm-1_per_GPa": null, "kinetic_energy_and_motion": "Ag 66%, Ba 19%"}, {"frequency_cm-1": 78, "symmetry": "E", "allowed_in": "Raman and infrared", "gruneisen_parameter": 1.1, "slope_cm-1_per_GPa": 1.9, "kinetic_energy_and_motion": "Ag 75%, Se 20%"}, {"frequency_cm-1": 101, "symmetry": "B2", "allowed_in": "Raman and infrared", "gruneisen_parameter": 2.5, "slope_cm-1_per_GPa": 5.6, "kinetic_energy_and_motion": "Ba 57%, Se 36%"}, {"frequency_cm-1": 106, "symmetry": "E", "allowed_in": "Raman and infrared", "gruneisen_parameter": 2.6, "slope_cm-1_per_GPa": 6.0, "kinetic_energy_and_motion": "Se 47%, Ba 44%"}, {"frequency_cm-1": 116, "symmetry": "A1", "allowed_in": "Raman", "gruneisen_parameter": 0.9, "slope_cm-1_per_GPa": 2.3, "kinetic_energy_and_motion": "Se 100%; bends SiSe₄ groups"}, {"frequency_cm-1": 126, "symmetry": "E", "allowed_in": "Raman and infrared", "gruneisen_parameter": 1.6, "slope_cm-1_per_GPa": 4.4, "kinetic_energy_and_motion": "Se 51%, Ag 43%; stretches Ag–Se"}, {"frequency_cm-1": 143, "symmetry": "A2", "allowed_in": "neither Raman nor infrared", "gruneisen_parameter": 1.4, "slope_cm-1_per_GPa": 4.5, "kinetic_energy_and_motion": "Se 100%; turns SiSe₄ groups"}, {"frequency_cm-1": 149, "symmetry": "B1", "allowed_in": "Raman", "gruneisen_parameter": 1.1, "slope_cm-1_per_GPa": 3.8, "kinetic_energy_and_motion": "Se 100%; bends SiSe₄ groups"}, {"frequency_cm-1": 164, "symmetry": "B2", "allowed_in": "Raman and infrared", "gruneisen_parameter": 0.8, "slope_cm-1_per_GPa": 2.9, "kinetic_energy_and_motion": "Se 87%; bends SiSe₄ groups"}, {"frequency_cm-1": 180, "symmetry": "E", "allowed_in": "Raman and infrared", "gruneisen_parameter": 1.12, "slope_cm-1_per_GPa": 4.5, "kinetic_energy_and_motion": "Se 79%, Ag 17%; bends SiSe₄ groups"}, {"frequency_cm-1": 227, "symmetry": "A1", "allowed_in": "Raman", "gruneisen_parameter": 0.63, "slope_cm-1_per_GPa": 3.1, "kinetic_energy_and_motion": "Se 100%; stretches Si–Se symmetrically"}, {"frequency_cm-1": 402, "symmetry": "B2", "allowed_in": "Raman and infrared", "gruneisen_parameter": 0.46, "slope_cm-1_per_GPa": 4.1, "kinetic_energy_and_motion": "Si 84%, Se 16%; stretches Si–Se antisymmetrically"}, {"frequency_cm-1": 413, "symmetry": "E", "allowed_in": "Raman and infrared", "gruneisen_parameter": 0.68, "slope_cm-1_per_GPa": 6.2, "kinetic_energy_and_motion": "Si 82%, Se 18%; stretches Si–Se antisymmetrically"}], "bulk_modulus_GPa": 45, "percent_change_of_axes_for_1_percent_of_volume": {"a": 0.15, "c": 0.7}}, "structure": {"cell": {"a": 7.073, "c": 8.221}, "sites": [["Ag", "4d", 0, 0.5, 0.25], ["Ba", "2a", 0, 0, 0], ["Si", "2b", 0, 0, 0.5], ["Se", "8i", 0.1887, 0.1887, 0.3458]], "relaxed_in": "r²SCAN+rVV10", "starting_structure": "a calculated one from the Open Quantum Materials Database"}, "ground_state": {"method": "r²SCAN+rVV10", "program": "dft", "energy_above_hull_meV_per_atom": 0, "magnetic_order": "none"}, "notes_on_the_results": {"notes": ["The lowest frequency is too near zero to tell whether the crystal would distort, since for such a vibration a real one under 20 cm⁻¹ can't be told from an imaginary one.", "Its harmonic spectrum, by frozen waves, has a mode of 15i cm⁻¹ at Γ, so the crystal may distort at 0 K, and all of this is for the undistorted structure."]}, "run_times": {"this_property": ["r²SCAN+rVV10 relaxation in a fixed cell, 5 runs (8 atoms, 192 k-points): from 8 s (1 step) to 14 s (4 steps) on 16 vCPUs (AMD EPYC), summing to 54 s.", "r²SCAN+rVV10 finite-difference Γ-point phonons with their ground state, 4 runs (8 atoms): from 50 s (5×5×5 k-mesh) to 2.4 min (432 k-points) on 16 vCPUs (AMD EPYC), summing to 7.5 min.", "Together these used 2.2 vCPU-hours."]}}